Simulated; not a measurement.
{"formula": "Zn3In2O6", "space_group": "R3m", "property": "lattice thermal conductivity", "of": {"temperature_K": 300}, "method": {"name": "harmonic phonons by finite displacements in r²SCAN", "program": "Our DFT code for the forces and phonopy 4.13 for the interpolation, with our own scripts for the force constants and sums", "known_error": "In our tests of r²SCAN, 11 of 136 crystals with a measured structure had an imaginary mode, and in 7 crystals whose lowest mode was at 20i to 73i cm⁻¹, VASP's lay within 9 cm⁻¹ of it."}, "notes": ["Wavevectors q are in the reciprocal axes of the conventional cell.", "The remaining notes are on the crystal's structure and ground state.", "The gap of an oxide of Zn, Cd, In or tetravalent Sn in r²SCAN is often half the real one."], "caution": "The crystal's structure or ground state is in some doubt; see the notes after the results.", "values": {"conductivity_W_per_m_K": null}, "structure": {"cell": {"a": 3.409, "c": 41.712}, "sites": [["Zn", "3a", 0, 0, 0], ["Zn", "3a", 0, 0, 0.1312], ["Zn", "3a", 0, 0, 0.5239], ["In", "3a", 0, 0, 0.2619], ["In", "3a", 0, 0, 0.3992], ["O", "3a", 0, 0, 0.0673], ["O", "3a", 0, 0, 0.1784], ["O", "3a", 0, 0, 0.3471], ["O", "3a", 0, 0, 0.452], ["O", "3a", 0, 0, 0.571], ["O", "3a", 0, 0, 0.9536]], "relaxed_in": "r²SCAN", "starting_structure": "a calculated one from the Alexandria database"}, "ground_state": {"method": "r²SCAN", "program": "our DFT code", "energy_above_hull_meV_per_atom": 84, "magnetic_order": "none"}, "notes_on_the_results": {"notes": ["No conductivity was calculated, since the Boltzmann equation needs every phonon to be real.", "There are imaginary modes at 2 of the 4 wavevectors that were calculated. The lowest calculated mode is 45i cm⁻¹ at q = (0, 1/2, 1). It has 78% of its kinetic energy on O and 18% on Zn, and moves the atoms mostly along c. O moves furthest. So the crystal would distort at 0 K, unless zero-point motion prevents it. Heat can make such a structure stable, which harmonic phonons can't show.", "The remaining notes are on the crystal's structure and ground state.", "Another structure of this formula, one from the Materials Project in space group P2_1/m, lies 44 meV per atom below the crystal."]}, "run_times": {"this_property": ["Our DFT code, r²SCAN single point, 23 runs (11 atoms, 200 k-points): 10 to 32 s each on 4 vCPUs, summing to 9.3 min.", "Our DFT code, r²SCAN single point, 55 runs (22 atoms, 100 k-points): 13 to 23 s each on 16 vCPUs, summing to 15 min.", "Our DFT code, r²SCAN DFPT permittivity and Born charges with their ground state (11 atoms, 196 k-points, further k-points of its own for the field's response): 66 s on 16 vCPUs (AMD EPYC).", "phonopy, phonon spectrum and thermal properties from given force constants (11 atoms): 3 s on 4 vCPUs (AMD EPYC).", "phonopy, phonon density of states from given force constants (11 atoms): 3 s on 4 vCPUs (AMD EPYC).", "Together these used 4.9 vCPU-hours."]}}